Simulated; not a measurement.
{"material": "amorphous Si₅₂B₂₄P₁₇Zn₇ oxide", "family": "silicate glasses and oxynitrides", "design": {"base": "Si", "second": "Zn", "second_percent": 7, "third": "P", "third_percent": 17, "fourth": "B", "fourth_percent": 24, "nitrogen": 0}, "nominal_atomic_percent": {"B": 8.29, "O": 65.46, "P": 5.87, "Si": 17.96, "Zn": 2.42}, "method": "One cell of this glass, which learned potentials quenched from the melt and DFT then relaxed. One cell's values scatter about the glass's. Springs kept the hot anions from pairing. So fast a quench leaves more disorder than a real glass has, and the composition may really crystallise or unmix. VASP then calculated the cells in r²SCAN+rVV10 at one k-point, without spin. A cell counts as relaxed if no force is over 0.15 eV/Å. A learned potential proposes how the ions follow a strain or a field, and directions in which it slides are pinned. That can leave one cell's modulus a fifth too high. The moduli are Voigt's averages, an upper bound. Neighbours are counted within 1.32 times the cation's usual distance to its three nearest anions, and their means are over the cations. The mean bond length averages each kind of bond's median. The formation energy is from the elements' crystals and molecules, whose runs had their own cutoff and k-meshes, with no correction. The electrons' responses are plain r²SCAN's. The spectrum is of independent electrons on a finer mesh, with the empty bands raised by HSE06's shift. Tauc's line is fitted where α is 30,000 to 200,000 per cm, and no gap is given where it ends well below the cells' lowest transitions. The index is at 633 nm, from ε∞ in a finite field, with that spectrum's dispersion.", "check_against_measurements": {"summary": "Against measurements on dense films and bulk glasses of oxides and oxynitrides, this method's mean error, and its root-mean-square error in a change, were: density 1% low and 5% (45 cases); Young's modulus 18% low and 21% (29 cases); index 1% high and 3% (34 cases); dielectric constant κ 3% low and 37% (76 cases); Tauc gap 13% low and 23% (31 cases, and 1 with no value). Over amorphous materials of all sorts, they were 1% high and 2% for 50 bond lengths, and 1% high and 13% for 53 coordination numbers. No formation energy or thermal conductivity was compared.", "properties": {"density": {"bar": "met", "least_change_taken_as_resolved": "12%"}, "Young's modulus": {"bar": "missed, with an error in a change of 21% (23% among films), against a bar of 11% and 64% for predicting no change", "least_change_taken_as_resolved": "26%"}, "refractive index": {"bar": "missed, with an error in a change of 4.1% among films, against a bar of 3.5% and 19% for predicting no change", "least_change_taken_as_resolved": "7%"}, "dielectric constant κ": {"bar": "missed, with an error in a change of 37% (45% among films), against a bar of 15% and 90% for predicting no change", "least_change_taken_as_resolved": "57%"}, "Tauc gap": {"bar": "missed, with an error in a change of 23%, against a bar of 9% and 39% for predicting no change", "least_change_taken_as_resolved": "26%"}, "mean bond length": {"bar": "missed, with an error in a change of 2.7% among films, against a bar of 2% and 22% for predicting no change", "least_change_taken_as_resolved": "4%"}, "mean coordination number": {"bar": "missed, with an error in a change of 13% (15% among films), against a bar of 10% and 69% for predicting no change", "least_change_taken_as_resolved": "17%"}}}, "atoms_in_the_cell": {"B": 8, "O": 66, "P": 6, "Si": 18, "Zn": 3}, "density_g_per_cm3": 2.501, "youngs_modulus_gpa": 51.532, "mean_coordination": 3.829, "mean_bond_length_angstrom": 1.594, "formation_energy_ev_per_atom": -2.651, "static_dielectric_constant": 4.776, "refractive_index": 1.519, "tauc_gap_ev": 6.989, "bulk_modulus_gpa": 31.651, "shear_modulus_gpa": 20.971, "electronic_dielectric_constant": 2.281, "hse06_gap_between_levels_at_gamma_ev": 6.379, "failures": [], "structure_from_the_learned_potential": {"cubic_cell_side_angstrom": 11.06, "positions_angstrom": {"B": [[8.804, 9.96, 2.411], [0.485, 9.996, 2.539], [10.076, 3.336, 10.479], [9.036, 2.758, 8.304], [3.321, 3.938, 7.134], [7.303, 9.413, 6.492], [3.731, 3.922, 0.958], [4.175, 7.667, 2.299]], "O": [[7.762, 9.497, 5.203], [6.098, 2.974, 6.324], [5.597, 1.359, 10.095], [1.75, 6.063, 7.272], [8.602, 3.09, 1.795], [10.503, 1.777, 2.945], [6.207, 8.688, 6.805], [10.118, 10.005, 2.374], [0.594, 1.913, 5.304], [3.372, 10.547, 0.091], [3.173, 7.05, 2.978], [1.214, 10.687, 9.75], [5.922, 10.221, 0.316], [6.772, 0.753, 5.159], [8.445, 1.628, 7.792], [10.101, 10.763, 8.725], [9.864, 2.553, 9.355], [9.492, 0.493, 5.047], [6.641, 5.276, 5.368], [3.552, 2.697, 1.574], [1.757, 8.541, 0.071], [6.82, 4.729, 2.375], [7.403, 2.924, 3.966], [4.592, 0.399, 2.28], [0.882, 9.511, 7.503], [7.99, 10.115, 7.434], [1.412, 6.828, 9.566], [9.585, 4.549, 10.578], [0.762, 10.79, 3.845], [1.042, 8.693, 2.735], [6.05, 5.425, 10.639], [8.589, 6.41, 6.578], [8.09, 6.259, 9.13], [0.885, 0.976, 7.675], [2.312, 2.127, 9.659], [2.361, 3.079, 6.735], [4.158, 4.616, 6.296], [4.613, 4.765, 1.456], [1.137, 6.25, 0.976], [8.786, 3.99, 7.722], [9.373, 5.224, 4.468], [9.736, 6.743, 2.392], [5.767, 7.541, 9.13], [8.024, 10.965, 2.986], [2.854, 0.59, 5.91], [0.768, 6.346, 3.976], [5.58, 10.167, 8.901], [5.31, 7.07, 1.848], [2.164, 8.306, 5.064], [10.453, 7.694, 10.788], [6.236, 2.373, 1.795], [10.738, 2.67, 0.448], [8.092, 8.872, 1.999], [10.861, 4.322, 2.564], [4.877, 2.33, 3.995], [1.186, 4.364, 9.141], [2.997, 4.277, 10.883], [7.555, 6.571, 1.131], [7.722, 11.039, 9.842], [3.732, 8.625, 7.817], [6.123, 5.131, 7.978], [3.547, 4.102, 8.506], [10.529, 5.93, 8.278], [1.086, 10.702, 1.424], [4.118, 9.024, 2.095], [7.676, 7.084, 3.93]], "P": [[6.14, 0.003, 10.045], [2.549, 3.55, 9.595], [0.978, 5.792, 8.519], [7.267, 3.292, 2.473], [0.552, 10.691, 8.368], [0.835, 7.297, 11.059]], "Si": [[4.728, 1.973, 2.409], [8.22, 7.343, 2.417], [6.437, 6.097, 9.239], [8.976, 5.585, 7.922], [6.21, 2.223, 4.921], [5.969, 5.724, 1.207], [1.756, 1.619, 6.402], [1.807, 10.17, 0.118], [4.519, 10.279, 1.184], [8.566, 0.138, 8.441], [10.27, 2.978, 1.943], [10.508, 5.674, 3.352], [8.043, 10.975, 4.596], [10.848, 0.969, 4.278], [5.244, 8.737, 8.146], [8.069, 6.001, 5.076], [5.766, 4.56, 6.52], [1.77, 7.595, 3.635]], "Zn": [[2.213, 7.987, 6.998], [9.174, 6.286, 11.05], [2.207, 10.167, 5.066]]}}, "structure_relaxed_by_dft": {"cubic_cell_side_angstrom": 11.046, "positions_angstrom": {"B": [[8.788, 9.958, 2.397], [0.484, 9.979, 2.543], [10.073, 3.339, 10.448], [9.026, 2.763, 8.271], [3.309, 3.937, 7.132], [7.297, 9.389, 6.479], [3.716, 3.914, 0.968], [4.18, 7.644, 2.311]], "O": [[7.76, 9.47, 5.187], [6.089, 2.977, 6.331], [5.6, 1.361, 10.103], [1.756, 6.049, 7.266], [8.587, 3.061, 1.79], [10.488, 1.765, 2.938], [6.191, 8.677, 6.8], [10.103, 10.0, 2.391], [0.603, 1.907, 5.299], [3.373, 10.532, 0.085], [3.17, 7.033, 2.987], [1.211, 10.662, 9.733], [5.923, 10.205, 0.31], [6.77, 0.745, 5.172], [8.433, 1.623, 7.77], [10.091, 10.741, 8.711], [9.867, 2.56, 9.316], [9.485, 0.48, 5.039], [6.621, 5.277, 5.352], [3.535, 2.693, 1.595], [1.753, 8.53, 0.068], [6.831, 4.716, 2.365], [7.395, 2.915, 3.964], [4.591, 0.387, 2.284], [0.873, 9.487, 7.504], [7.989, 10.087, 7.421], [1.392, 6.827, 9.546], [9.576, 4.554, 10.549], [0.775, 10.773, 3.848], [1.036, 8.671, 2.738], [6.052, 5.408, 10.622], [8.57, 6.424, 6.558], [8.083, 6.265, 9.112], [0.886, 0.958, 7.661], [2.29, 2.128, 9.648], [2.349, 3.079, 6.738], [4.141, 4.623, 6.292], [4.613, 4.751, 1.452], [1.123, 6.244, 0.96], [8.767, 3.995, 7.689], [9.346, 5.214, 4.452], [9.727, 6.742, 2.383], [5.768, 7.551, 9.138], [7.998, 10.959, 2.976], [2.874, 0.587, 5.917], [0.764, 6.332, 3.98], [5.574, 10.17, 8.891], [5.321, 7.045, 1.878], [2.173, 8.296, 5.069], [10.439, 7.698, 10.766], [6.22, 2.366, 1.804], [10.733, 2.67, 0.435], [8.087, 8.866, 1.969], [10.838, 4.312, 2.554], [4.87, 2.318, 4.009], [1.179, 4.371, 9.141], [2.975, 4.267, 10.88], [7.549, 6.562, 1.117], [7.715, 11.023, 9.825], [3.721, 8.619, 7.818], [6.11, 5.146, 7.963], [3.53, 4.103, 8.51], [10.517, 5.922, 8.249], [1.081, 10.687, 1.421], [4.115, 8.998, 2.076], [7.662, 7.09, 3.916]], "P": [[6.14, 0.009, 10.035], [2.531, 3.548, 9.593], [0.971, 5.787, 8.504], [7.261, 3.277, 2.471], [0.551, 10.673, 8.358], [0.831, 7.294, 11.034]], "Si": [[4.713, 1.963, 2.422], [8.206, 7.341, 2.404], [6.429, 6.099, 9.23], [8.958, 5.59, 7.899], [6.207, 2.215, 4.932], [5.97, 5.709, 1.206], [1.765, 1.615, 6.398], [1.808, 10.162, 0.114], [4.519, 10.26, 1.181], [8.557, 0.133, 8.42], [10.256, 2.963, 1.932], [10.49, 5.665, 3.343], [8.033, 10.953, 4.59], [10.84, 0.968, 4.275], [5.238, 8.737, 8.146], [8.048, 6.002, 5.059], [5.75, 4.564, 6.511], [1.769, 7.579, 3.644]], "Zn": [[2.203, 7.982, 6.996], [9.163, 6.285, 11.032], [2.229, 10.158, 5.054]]}}, "run_times": ["melt and quench on the learned potential PET-MAD-S 1.6 (with VASP's single points, to correct its pressure), 6 runs (98 to 101 atoms): 5,895 to 13,423 s each on 4 vCPUs (AMD EPYC).", "r²SCAN+rVV10 relaxation in VASP, 6 runs (98 to 101 atoms): 655 to 2,079 s each on 16 vCPUs (AMD EPYC, Intel Xeon).", "r²SCAN response to a field in VASP, 4 runs (99 to 101 atoms): 833 to 2,782 s each on 16 vCPUs (AMD EPYC, Intel Xeon).", "r²SCAN+rVV10 force constants in VASP, 4 runs (99 to 101 atoms): 818 to 2,568 s each on 16 vCPUs (AMD EPYC, Intel Xeon).", "r²SCAN+rVV10 elastic constants in VASP, 6 runs (98 to 101 atoms): 1,675 to 3,442 s each on 16 vCPUs (AMD EPYC, Intel Xeon).", "HSE06 levels in VASP, 4 runs (99 to 101 atoms): 170 to 222 s each on 16 vCPUs (AMD EPYC, Intel Xeon).", "r²SCAN optical spectrum in VASP, 4 runs (99 to 101 atoms): 387 to 939 s each on 16 vCPUs (AMD EPYC).", "r²SCAN response to a field in VASP (again, by damped steps, as the Born charges had missed their sum rule), 3 runs (99 to 101 atoms): 1,057 to 5,117 s each on 16 vCPUs (AMD EPYC, Intel Xeon)."]}